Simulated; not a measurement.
{"formula": "Mo3Te2Se4", "space_group": "P3m1", "property": "second-order optical susceptibility", "method": {"name": "r²SCAN perturbation theory to third order, for the electrons at low frequency with the ions held, on the structure from r²SCAN+rVV10", "program": "The DFT code, with our own scripts for the figures over directions", "known_error": "The error of these figures isn't known, since our tests against measurement counted no such run."}, "notes": ["The response has local fields but no excitons, and keeps r²SCAN's own gap, which is about 0.9 eV on its k-mesh, though a mesh can miss the band edges.", "The values leave out spin–orbit coupling.", "The remaining notes are on the crystal's structure and ground state.", "Without spin–orbit coupling, a narrow gap in r²SCAN+rVV10 of a compound of Sb, Te, Hg or Tl can be too wide as well as too narrow."], "caution": "Some of these results are doubtful; see the notes after them.", "structure": {"cell": {"a": 3.378, "c": 20.849}, "sites": [["Mo", "1a", 0, 0, 0], ["Mo", "1a", 0, 0, 0.3601], ["Mo", "1b", "1/3", "2/3", 0.6709], ["Te", "1b", "1/3", "2/3", 0.0891], ["Te", "1b", "1/3", "2/3", 0.9109], ["Se", "1a", 0, 0, 0.5925], ["Se", "1a", 0, 0, 0.7493], ["Se", "1b", "1/3", "2/3", 0.2817], ["Se", "1b", "1/3", "2/3", 0.4384]], "relaxed_in": "r²SCAN+rVV10", "starting_structure": "a calculated one from the Alexandria database"}, "values": {"powder_d_pm_per_V": null, "largest_d_with_pump_and_harmonic_polarised_alike_pm_per_V": null}, "ground_state": {"method": "r²SCAN+rVV10", "program": "dft", "energy_above_hull_meV_per_atom": 37, "magnetic_order": "none"}, "notes_on_the_results": {"notes": ["This run failed a check, so its figures are only in these notes, as calculated, and aren't given as values. In r²SCAN+rVV10 the least direct gap is only 0.66 eV, under our limit of 0.7 eV, below which a response of third order depends strongly on the gap, and may not be converged.", "d = χ⁽²⁾/2 in pm/V, with x along a and z along c: d₃₃ = −35.2, d₃₁ = +8.05, d₂₂ = −3.25, and symmetry gives the rest.", "Kurtz and Perry's root mean square over orientations, as for a powder, is 14.9 pm/V. With the pump and its harmonic polarised alike, d reaches 35.2 pm/V, along c.", "The electrons' refractive index at low frequency is 4.134 for light polarised across c and 2.524 along it. Miller's ratio, the powder's d over the cube of the mean susceptibility of 12.5, is 0.008 pm/V. The run bounds its own numerical error at 0.01 pm/V in an entry of d.", "The remaining notes are on the crystal's structure and ground state.", "In a separate calculation of its elastic constants at 0 K, a strain lowered the structure's energy, so it came out mechanically unstable. These values are for it undistorted."]}, "run_times": {"this_property": ["r²SCAN DFPT Raman tensors and χ⁽²⁾ with their ground state (9 atoms, 98 k-points, 588-point k-mesh for the density and further k-points of its own for the field's response): 10 min on 16 vCPUs (Intel Xeon)."]}}